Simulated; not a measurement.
{"formula": "Sc2ZnAl2", "space_group": "C2/m", "property": "electric field gradients and quadrupole couplings", "method": {"name": "r²SCAN", "program": "dft", "known_error": "In our tests on 74 crystals, none a known magnet or with a U, 83 quadrupole couplings lay typically 10% from the measured ones, but small ones can be far off, and in four salts with nearly degenerate d orbitals Fe's Mössbauer splittings were mostly 1.6 to 3 times too large."}, "notes": ["The gradients are for atoms at rest. Vzz is the tensor's principal value of largest size. A coupling is the size of eQVzz/h, for the isotope's tabulated quadrupole moment Q (Stone, IAEA, INDC(NDS)-0833, 2021). A site's number counts its element's sites in the structure's order.", "The gradients are those of the magnetic state, whose order, uneven filling of the orbitals or slight distortion can give a site a gradient or an asymmetry that the structure's symmetry forbids. Where it makes a site's atoms differ, the largest is given. An NQR line leaves out the hyperfine field of that order, which would split it."], "caution": "Some of these results are doubtful; see the notes after them.", "structure": {"cell": {"a": 10.101, "b": 4.306, "c": 9.662, "beta": 114.6}, "sites": [["Sc", "4i", 0.0264, 0, 0.3396], ["Sc", "4i", 0.1732, 0, 0.0892], ["Zn", "4i", 0.273, 0, 0.6633], ["Al", "4i", 0.3594, 0, 0.4216], ["Al", "4i", 0.4756, 0, 0.1246]], "relaxed_in": "r²SCAN", "starting_structure": "a calculated one from the Alexandria database"}, "values": {"sites": {"Sc1": {"Vzz_1e21_V_per_m2": -2.41, "asymmetry": 0.58, "isotope": "45Sc", "quadrupole_coupling_size_MHz": 12.8, "highest_NQR_line_MHz": 2.65}, "Sc2": {"Vzz_1e21_V_per_m2": 1.63, "asymmetry": 0.04, "isotope": "45Sc", "quadrupole_coupling_size_MHz": 8.67, "highest_NQR_line_MHz": 1.86}, "Zn": {"Vzz_1e21_V_per_m2": 4.17, "asymmetry": 0.14, "isotope": "67Zn", "quadrupole_coupling_size_MHz": 12.3, "highest_NQR_line_MHz": 3.67}, "Al1": {"Vzz_1e21_V_per_m2": 2.14, "asymmetry": 0.15, "Vzz_axis": "at 83° to its shortest bond (to Zn)", "isotope": "27Al", "quadrupole_coupling_size_MHz": 7.58, "highest_NQR_line_MHz": 2.26}, "Al2": {"Vzz_1e21_V_per_m2": 1.22, "asymmetry": 0.91, "Vzz_axis": "along c (towards a neighbouring Al)", "isotope": "27Al", "quadrupole_coupling_size_MHz": 4.33, "highest_NQR_line_MHz": 1.16}}}, "ground_state": {"method": "r²SCAN", "program": "dft", "energy_above_hull_meV_per_atom": 52, "magnetic_order": "antiferromagnetic", "kind_of_order_is_decided_in_this_method": false}, "notes_on_the_results": {"notes": ["By Löwdin's projections, Al1's p orbital along the axis of Vzz holds 0.91 electrons, and the two across it 1.01 each on average; Al2's p orbital along the axis of Vzz holds 0.82 electrons, and the two across it 1.02 each on average. These counts move charge from anions to cations, so they compare only between sites with like neighbours, and to about 0.03 electron. In our tests such counts followed large changes of a gradient, but not always those of about 10%.", "At Sc1, Sc2 and Zn, a coarser mesh of k-points may change the gradient by up to a quarter, or by 0.04 × 10²¹ V/m² where it is small.", "Where the asymmetry is near 1, Vzz's sign and axis say little.", "The remaining notes are on the crystal's structure and ground state.", "The magnetic order is undecided, since the lowest states are too close to rank with confidence. Only some starts reach its moments, and DFT often gives such a metal moments that the real one lacks, so this one's may not be real."]}, "run_times": {"this_property": ["r²SCAN single point with electric field gradients, 2 runs (20 atoms, spin-polarised): 1.9 min (288 k-points) and 3.1 min (540 k-points) on 16 vCPUs (AMD EPYC).", "r²SCAN single point (20 atoms, 288 k-points, spin-polarised): 2.1 min on 16 vCPUs (AMD EPYC).", "Together these used 1.9 vCPU-hours."]}}